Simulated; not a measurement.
{"formula": "PdAgAu6", "space_group": "Amm2", "property": "optical response and colour of a metal", "method": {"name": "r²SCAN", "program": "dft", "known_error": "In our tests on 21 metals, its reflectance near 633 nm missed the measured one by 4 percentage points in the median, but by 19 to 28 in copper, TiN and AuAl₂, and in an earlier test by 38 in VN."}, "notes": ["The spectrum is that of independent particles, without local fields or spin–orbit coupling. The free electrons' damping isn't calculated, but taken as 0.1 eV. The transitions between bands are smeared by 0.1 eV, and their lifetimes, which would smooth peaks and dips, are left out.", "A reflectance is a flat surface's at normal incidence, and the colour is that of its mirror reflection in daylight. They and ε are means over polarisations. The film is free-standing and has that mean ε, and the sunlight is AM1.5G. The sphere is far smaller than the wavelength, and a value for a range is a mean over photon energy.", "r²SCAN puts the filled d bands of Au too high, so any transitions from them begin too low, in a true metal by some tenths of an eV.", "The lowest plasmon is taken as the first energy at which ε₁ rises through zero with an ε₂ under 2, or under 5 if that zero is sharp. The strongest peak of energy loss can lie far higher. Over 8 eV ε₁ often grazes zero, so the plasmon can be many eV wide, and another zero could have counted. Its energy hasn't been tested against measurement."], "structure": {"cell": {"a": 4.8, "b": 5.734, "c": 9.975}, "sites": [["Pd", "2a", 0, 0, 0], ["Ag", "2b", 0.5, 0, 0.3349], ["Au", "2a", 0, 0, 0.5001], ["Au", "2b", 0.5, 0, 0.8367], ["Au", "4d", 0, 0.2499, 0.7501], ["Au", "4e", 0.5, 0.2476, 0.0841]], "relaxed_in": "r²SCAN", "starting_structure": "a calculated one from the Alexandria database"}, "values": {"unscreened_plasma_energy_of_free_electrons_eV": 7.18, "polarisation_of_plasmon_and_onset": "none, as they are those of the mean ε", "lowest_plasmon_eV": 22.57, "interband_onset_eV": null, "reflectance_percent": {"450 nm": 52, "550 nm": 56, "633 nm": 66, "650 nm": 67}, "permittivity_at_633_nm": {"ε1": -9.0, "ε2": 10}, "interband_ε2": {"0.5 eV": 44, "0.75 eV": 13, "1 eV": 8.2, "1.25 eV": 9.3, "1.5 eV": 11, "2 eV": 9.3, "3 eV": 8.8, "5 eV": 4.8}, "plasmonic_quality_−ε1/ε2_at_633_nm": 0.89, "colour_CIELAB": {"L*": 80, "a*": 4, "b*": 6, "C*": 7}, "sunlight_absorbed_by_an_opaque_piece_percent": 28, "daylight_through_a_10_nm_film_percent": 37, "width_of_hyperbolic_range_eV": 0.0, "absorption_of_a_small_sphere_in_water_um2_per_um3": {"400 to 700 nm": 25, "700 to 1350 nm": 4.2}, "mean_interband_ε2_from_800_to_2500_nm": 13}, "ground_state": {"method": "r²SCAN", "program": "dft", "energy_above_hull_meV_per_atom": 11, "magnetic_order": "none"}, "notes_on_the_results": {"notes": ["The free electrons' plasma energy is 7.18 eV (7.2 along a, 7.2 along b and 7.1 along c). The mean ε₁ first rises through zero at 5.60 eV, but with an ε₂ of 4.1 that is too damped to count as a plasmon. With such a loss a zero counts only if its width is under a fifth of its energy, and this one's width is more than that energy. The lowest zero that is sharp, or has little loss, is the plasmon at 22.57 eV.", "Up to 8 eV, the mean ε₂ of the transitions between bands has a local peak of 12 at 1.6 eV. It is already over 1 at 0.3 eV, the lowest energy that is looked at, so no onset is given. A clear window, in which it stays under 1 just above the plasmon, is looked for only where the plasmon lies under 5 eV.", "At 633 nm, depending on the polarisation, it reflects 60% along a, 68% along b and 68% along c, a contrast of 8 points.", "The absorption of a small sphere of it in water has no strong, clear peak between 0.5 and 5 eV, but rises to 82 μm² per μm³ by 5 eV. The sphere's plasmon needs ε₁ near −3.5 and a small ε₂.", "From 5.49 eV to 5.96 eV, ε₁ is negative for one polarisation and positive for another. But to count as hyperbolic it has to be larger in size than ε₂ in both, and no such range is 0.05 eV wide. Within that stretch it comes nearest at 5.66 eV, where ε is −0.23 + 4.0i along a, 0.25 + 4.1i along b and 0.22 + 4.1i along c.", "The remaining notes are on the crystal's structure and ground state.", "The crystal's structure is within 0.1 Å of space group P-6m2.", "The crystal lies 11 meV per atom above another structure of this formula, one from Alexandria in space group P4/mmm."]}, "run_times": {"this_property": ["r²SCAN single point with independent-particle optics (8 atoms, 504 k-points, 252-point k-mesh for the optics, 125 bands, k·p interpolation between the k-points): 1.8 min on 4 vCPUs (AMD EPYC)."]}}